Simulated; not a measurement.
{"formula": "TaNb(PO4)3", "space_group": "R3c", "property": "electric field gradients and quadrupole couplings", "method": {"name": "r²SCAN", "program": "dft", "known_error": "In our tests on 74 crystals, none a known magnet or with a U, 83 quadrupole couplings lay typically 10% from the measured ones, but small ones can be far off, and in four salts with nearly degenerate d orbitals Fe's Mössbauer splittings were mostly 1.6 to 3 times too large."}, "notes": ["The gradients are for atoms at rest. Vzz is the tensor's principal value of largest size. A coupling is the size of eQVzz/h, for the isotope's tabulated quadrupole moment Q (Stone, IAEA, INDC(NDS)-0833, 2021). A site's number counts its element's sites in the structure's order.", "Spin–orbit coupling is left out, which can move the gradients at and beside Ta. In our tests it moved some heavy elements' by next to nothing, and Bi's in Bi₂Se₃ by over half.", "The gradients are those of the magnetic state, whose order, uneven filling of the orbitals or slight distortion can give a site a gradient or an asymmetry that the structure's symmetry forbids. Where it makes a site's atoms differ, the largest is given. An NQR line leaves out the hyperfine field of that order, which would split it.", "The remaining notes are on the crystal's structure and ground state.", "r²SCAN can choose the wrong magnetic order, or give one to a crystal that really has none."], "caution": "The crystal's structure or ground state is in some doubt; see the notes after the results.", "structure": {"cell": {"a": 8.797, "c": 21.93}, "sites": [["Ta", "6a", 0, 0, -0.001], ["Nb", "6a", 0, 0, 0.2165], ["P", "18b", 0.0052, 0.287, 0.108], ["O", "18b", 0.021, 0.2028, 0.7663], ["O", "18b", 0.0328, 0.1969, 0.0521], ["O", "18b", 0.1521, 0.4666, 0.832], ["O", "18b", 0.1725, 0.4686, 0.1149]], "relaxed_in": "r²SCAN", "starting_structure": "a guess, made by putting other elements into another crystal's structure, and relaxing or resizing it with learned potentials"}, "values": {"sites": {"Ta": {"Vzz_1e21_V_per_m2": 1.6, "asymmetry": 0.0, "isotope": "181Ta", "quadrupole_coupling_size_MHz": 122, "highest_NQR_line_MHz": 26.2}, "Nb": {"Vzz_1e21_V_per_m2": -12.8, "asymmetry": 0.0, "Vzz_axis": "along c", "isotope": "93Nb", "quadrupole_coupling_size_MHz": 99.1, "highest_NQR_line_MHz": 16.5}, "P": {"Vzz_1e21_V_per_m2": -2.07, "asymmetry": 0.13}, "O1": {"Vzz_1e21_V_per_m2": 9.67, "asymmetry": 0.1, "isotope": "17O", "quadrupole_coupling_size_MHz": 5.99, "highest_NQR_line_MHz": 1.79}, "O2": {"Vzz_1e21_V_per_m2": 10.1, "asymmetry": 0.05, "isotope": "17O", "quadrupole_coupling_size_MHz": 6.25, "highest_NQR_line_MHz": 1.87}, "O3": {"Vzz_1e21_V_per_m2": 9.61, "asymmetry": 0.08, "isotope": "17O", "quadrupole_coupling_size_MHz": 5.95, "highest_NQR_line_MHz": 1.78}, "O4": {"Vzz_1e21_V_per_m2": 9.76, "asymmetry": 0.08, "isotope": "17O", "quadrupole_coupling_size_MHz": 6.04, "highest_NQR_line_MHz": 1.81}}}, "ground_state": {"method": "r²SCAN", "program": "dft", "energy_above_hull_meV_per_atom": 0, "magnetic_order": "ferromagnetic", "kind_of_order_is_decided_in_this_method": false}, "notes_on_the_results": {"notes": ["By Löwdin's projections, Nb's d orbitals hold 3.03 electrons, and dxy + dx²−y² − (dxz + dyz)/2 − dz² is −0.60, with z along the axis of Vzz. These counts move charge from anions to cations, so they compare only between sites with like neighbours, and to about 0.03 electron. A positive imbalance makes Vzz more positive, but uneven p orbitals, which aren't counted, often outweigh it.", "The remaining notes are on the crystal's structure and ground state.", "The magnetic order is undecided, since the lowest states are too close to rank with confidence.", "The gap depends on the order: in r²SCAN and on the same k-points, another state, with opposed spins and no net moment, has a gap that is 0.10 eV wider.", "Without a U, the gap in r²SCAN of a compound with moments on an open d shell can be several times too narrow."]}, "run_times": {"this_property": ["r²SCAN single point with electric field gradients (34 atoms, 128 k-points, spin-polarised): 46 s on 16 vCPUs (AMD EPYC).", "r²SCAN single point (34 atoms, 128 k-points, spin-polarised): 65 s on 16 vCPUs (AMD EPYC).", "Together these used 30 vCPU-minutes."]}}